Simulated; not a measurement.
{"step": "cyclo[CH2CH2CHCHCH]* → CpH* + H*", "abbreviations": {"CpH": "cyclopentadiene, C5H6"}, "face": "NiAl(110)", "about": "Part of a network of reactions for the thermal atomic layer deposition of NiAl on itself. The slab was cut from the crystal at rev-vdW-DF2's lattice (a = 2.881 Å), and is 6.2 Å thick, with its lowest 50% of atoms held and Al and Ni outermost. In rev-vdW-DF2 it had the lowest surface energy of 8 endings of 5 low-index faces that aren't polar, each in its smallest cell, at chemical potentials midway between those of the film's equilibria with its two neighbouring solids. In rev-vdW-DF2's tests of this slab with Cl, CO and an adatom, a finer k-mesh than the energies' moved an energy of adsorption by up to 0.02 eV (1.2%), a wider cell (where the site was the same) by 0.01 eV (1.1%), and more held layers by 0.04 eV (2.9%), where the percentages are of those energies' mean size.", "method": "Plane-wave PAW DFT in our DFT code. rev-vdW-DF2 made the structures and vibrations, from starts that learned potentials proposed, and r²SCAN+rVV10, optB88-vdW and RPBE are single points on those structures. optB88-vdW is close kin to rev-vdW-DF2, so their agreement shows little, and RPBE has no dispersion, so it binds large fragments too weakly. A star marks what is adsorbed. Each fragment is alone in its cell on a clean face, where a film that grows is crowded and rough. Energies are electronic, with no zero-point energy unless they say so. The slab is Al32Ni32, with its lowest 32 atoms held, in a cell of 0.94 nm² by 22.5 Å, with a dipole correction. Its k-mesh is 2×2 shifted for structures and 3×3 for energies, which are extrapolated from a Gaussian smearing of 0.2 eV. Each energy had a search for lower electronic states. rev-vdW-DF2's also tested for a magnet, and the other methods have spin only where it found one. Wavenumbers are with the slab held still, so by the reduced mass the stretch of a bond to one of its atoms is too low, by up to about half where that atom is much the lighter. Reactants and products are each at their lowest found, and apart, from runs that aren't among those timed here. Atoms count as bonded within 1.22 times the sum of their covalent radii plus 0.1 Å, and hollows of different stacking aren't told apart.", "search": "The learned potential PET-MAD began 18 scans and 40 guesses with the bonds half made, and refined the lowest, which it also tried at 24 other places. Another learned potential climbed from 32 copies of the lowest tops. DFT tried 4 of the lowest paths, and a lower one may exist. Moves between sites and conformers are taken to be faster than the step. One calculator jumped between all these structures, which is the likely cause of any warning on its trajectory's energy.", "known_errors": ["Against 15 barriers of small molecules on Ru, Rh, Ir and NiAl, derived from measurements (three are those of functionals that match molecular beams, one of them RPBE), the mean absolute error was 0.41 eV (46% of the mean size) in rev-vdW-DF2, 0.50 (55%) in r²SCAN+rVV10, 0.35 (39%) in optB88-vdW and 0.16 (18%) in RPBE. On average rev-vdW-DF2 put the 7 from the gas 0.56 eV (77%) too low, the 5 splittings on the surface 0.29 eV (31%) too low and the 3 recombinations 0.28 eV (22%) too high. In rev-vdW-DF2, 29 differences between them of over 0.2 eV (0.87 on average) were 58% off, and 86% had the right sign. So rev-vdW-DF2 missed our pass mark (0.2 eV and 25%, with differences under 50% off and 85% right in sign). RPBE met it. Trends between faces are barely tested. No measured case had a halogen, a precursor or a large ligand, or was on Mo or a silicide.", "A random 162 steps were searched again on PET-MAD alone, about three times as hard and from another seed. In rev-vdW-DF2 its top was over 0.1 eV lower (about 14% of a typical barrier) in 24, and that much higher in 11. Only 10 of the lower ones were converged saddles that lead to the products, and those were at most 0.5 eV lower.", "As a test of the program alone, VASP made r²SCAN+rVV10 single points on the same structures for 1099 steps of smaller fragments without spin. Its barriers differed from our DFT code's by a mean 0.004 eV (0.6% of their mean size), and by at most 0.03."], "outcome": "The top is a saddle that was converged on DFT's forces, with a negative curvature along its mode. DFT relaxations from its two sides gave the structures before and after it. Those could stop at 0.05 eV/Å, so either may be a shelf and no true minimum.", "top_above_the_reactants_eV": {"rev-vdW-DF2": 0.64, "r²SCAN+rVV10": 0.68, "optB88-vdW": 0.69, "RPBE": 0.62, "range": "0.07 eV, 11% of their mean size (0.05 eV without RPBE)"}, "reaction_energy_eV": {"rev-vdW-DF2": 0.01, "r²SCAN+rVV10": -0.17, "optB88-vdW": 0.17, "RPBE": 0.14, "range": "0.34 eV, 278% of their mean size (0.34 eV without RPBE)", "signs": "differ"}, "rates": {"about": "By transition-state theory, at kT/h over the highest in free energy of the top and the two sides, with no tunnelling, diffusion or count of equivalent paths. Where two fragments meet, a constant is per site, and is to be multiplied by both coverages. The adsorbate's atoms vibrate harmonically on a rigid slab, with imaginary modes and those under 50 cm⁻¹ raised to that, which understates the entropy of what is loosely bound.", "°C": [200, 300, 400], "forward": {"rev-vdW-DF2_zero_point_change_to_the_top_eV": -0.16, "rev-vdW-DF2_prefactor_over_the_top_at_300_°C_per_s": "2.0e+13", "log10_rate_constant_per_s": {"rev-vdW-DF2": [8.1, 9.1, 9.8], "r²SCAN+rVV10": [7.7, 8.7, 9.5], "optB88-vdW": [7.6, 8.6, 9.4], "RPBE": [8.3, 9.3, 9.9], "range": [0.7, 0.7, 0.5], "range_without_RPBE": [0.5, 0.5, 0.4]}}, "backward": {"rev-vdW-DF2_zero_point_change_to_the_top_eV": -0.02, "rev-vdW-DF2_prefactor_over_the_top_at_300_°C_per_s": "3.6e+13", "log10_rate_constant_per_s": {"rev-vdW-DF2": [6.9, 8.1, 9.0], "r²SCAN+rVV10": [4.6, 6.2, 7.4], "optB88-vdW": [8.2, 9.2, 9.9], "RPBE": [8.6, 9.5, 10.2], "range": [4.0, 3.3, 2.8], "range_without_RPBE": [3.6, 3.0, 2.5]}}}, "in_rev-vdW-DF2": {"apart": {"cyclo[CH2CH2CHCHCH]*": "C to 1 Ni (×2); C to 1 Al", "CpH*": "C to 1 Al and 1 Ni (×2); C to 1 Ni (×2)", "H*": "H to 1 Al and 2 Ni"}, "along_the_path": {"before": {"eV_against_the_top_on_the_structures_mesh": -0.65, "parting_C8–H10_Å": 1.11, "bonded": "C to 1 Ni (×2); C to 1 Al"}, "top": {"eV_against_the_top_on_the_structures_mesh": 0.0, "parting_C8–H10_Å": 1.64, "bonded": "C to 1 Ni (×2); H to 1 Ni"}, "after": {"eV_against_the_top_on_the_structures_mesh": -0.49, "parting_C8–H10_Å": 3.52, "bonded": "C to 1 Ni (×2); H to 1 Al and 2 Ni"}}, "at_the_top": {"bonds_to_the_slab_Å": {"C1–Ni(s)": [2.26], "C3–Ni(s)": [2.16], "H10–Ni(s)": [1.6]}, "own_bonds_Å": {"C1–C3": 1.43, "C3–C5": 1.53, "C5–C8": 1.51, "C1–C11": 1.44, "C8–C11": 1.4}, "bader_charge_e": -0.37, "bader_charges_e": {"C1": -0.13, "C3": -0.18, "C5": 0.04, "C8": -0.05, "C11": -0.1}, "work_function_eV": {"clean": 4.89, "with_it": 4.04}, "d_band_centre_of_the_bonded_atoms_when_clean_eV": -1.53, "largest_move_of_a_slab_atom_Å": 0.31, "wavenumbers_cm-1": "571i 55 74 93 158 226 307 489 564 588 733 768 776 791 827 854 896 937 965 1022 1035 1047 1099 1220 1222 1238 1327 1357 1396 1449 2870 2969 3046 3078 3097 3119", "structure_Å": "C1 0.00 0.00 2.26; H2 0.33 1.03 2.36; C3 0.90 -1.11 2.16; H4 1.96 -0.98 2.39; C5 0.17 -2.28 2.85; H6 0.37 -3.29 2.47; H7 0.50 -2.26 3.91; C8 -1.27 -1.85 2.81; H9 -2.07 -2.43 3.26; H10 -1.61 -2.42 1.30; C11 -1.29 -0.45 2.69; H12 -2.15 0.19 2.85; Ni(s) 0.51 -0.52 0.13; Ni(s) -1.21 -2.90 -0.17"}}, "run_times": ["a search for a fragment's poses with the learned potential PET-MAD (76 atoms): 160 s on 16 vCPUs (AMD EPYC).", "a search for a step's saddles with the learned potential PET-MAD (76 atoms): 674 s on 16 vCPUs (AMD EPYC).", "rev-vdW-DF2 search for a saddle and its ends in our DFT code, with the learned potential PET-MAD choosing the steps, 2 runs (76 atoms): 303 to 483 s each on 16 vCPUs (AMD EPYC).", "rev-vdW-DF2 relaxation of a slab in our DFT code (64 atoms): 23 s on 16 vCPUs (AMD EPYC).", "rev-vdW-DF2 single point on a slab in our DFT code, with a search for lower electronic states, 3 runs (64 to 76 atoms): 11 to 148 s each on 16 vCPUs (AMD EPYC).", "r²SCAN+rVV10 single point on a slab in our DFT code, with a search for lower electronic states, 2 runs (64 to 76 atoms): 71 to 128 s each on 16 vCPUs (AMD EPYC).", "optB88-vdW single point on a slab in our DFT code, with a search for lower electronic states, 2 runs (64 to 76 atoms): 18 to 26 s each on 16 vCPUs (AMD EPYC).", "RPBE single point on a slab in our DFT code, with a search for lower electronic states, 2 runs (64 to 76 atoms): 17 to 24 s each on 16 vCPUs (AMD EPYC).", "searches for saddles and their ends with a learned potential, and not DFT (76 atoms): 24 s on one shared H100.", "rev-vdW-DF2 force constants of an adsorbate by finite differences in our DFT code, 2 runs (76 atoms): 280 to 374 s each on 16 vCPUs (AMD EPYC)."]}